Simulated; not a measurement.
{"formula": "Cs2FeTiS4", "space_group": "Fddd", "property": "lattice thermal conductivity", "of": {"temperature_K": 300}, "method": {"name": "harmonic phonons by finite displacements in r²SCAN+rVV10", "program": "The DFT code for the forces and phonopy 4.13 for the interpolation, with our own scripts for the force constants and sums"}, "notes": ["The remaining notes are on the crystal's structure and ground state.", "r²SCAN's large moments can open a gap in a chalcogenide or pnictide of Fe, Co or Ni that is really a metal, as FeSe is, though a real gap may also be over twice as wide.", "r²SCAN+rVV10 can choose the wrong magnetic order, or give one to a crystal that really has none.", "r²SCAN puts the magnetic metals Cr, Fe and Co too low in energy beside many of their compounds, so this crystal's energy above the hull may be too high."], "caution": "Some of these results are doubtful; see the notes after them.", "structure": {"origin_choice": 2, "cell": {"a": 5.586, "b": 14.033, "c": 24.469}, "sites": [["Cs", "16g", 0.125, 0.125, 0.3005], ["Fe", "8a", 0.125, 0.125, 0.125], ["Ti", "8b", 0.125, 0.125, 0.625], ["S", "32h", 0.1226, 0.2815, 0.8239]], "relaxed_in": "r²SCAN+rVV10", "starting_structure": "a guess, made by putting other elements into another crystal's structure, and relaxing or resizing it with learned potentials"}, "values": {"conductivity_W_per_m_K": null}, "ground_state": {"method": "r²SCAN+rVV10", "program": "dft", "energy_above_hull_meV_per_atom": 2, "magnetic_order": "antiferromagnetic"}, "notes_on_the_results": {"notes": ["No conductivity was calculated, since the Boltzmann equation needs every phonon to be real.", "Harmonic force constants are symmetric, but those from this crystal's frozen waves depart from that by up to 1 eV/Å², where under 0.01 is usual. So the waves' forces are unsound, perhaps because the electrons didn't keep one state as the atoms moved, and they don't show whether the crystal would distort. None of the spectrum's numbers counts as a value.", "There are imaginary modes at 4 of the 5 wavevectors that were calculated. The lowest calculated mode is 488i cm⁻¹ at Γ. It has 67% of its kinetic energy on Ti and 30% on Fe, and moves the atoms mostly along a. Ti moves furthest.", "In a magnet with a gap, an imaginary mode of over half the spectrum's highest frequency may mean that the electrons' calculated state is itself unstable, or nearly so, to another order of charges or orbitals. Its size may then be far off, and it needn't show that the real crystal distorts."], "on_the_method": {"known_error": "This calculation's forces are unsound, so the errors that the method had in our tests don't apply to it."}}, "run_times": {"this_property": ["r²SCAN+rVV10 single point, 60 runs (spin-polarised): from 92 s (16 atoms, 160 k-points) to 12 min (32 atoms, 80 k-points) on 16 vCPUs, summing to 5.4 h.", "PBEsol+U single point, 5 runs (16 atoms, spin-polarised): from 16 s (15 k-points, light settings) to 63 s (80 k-points) on 4 vCPUs (Intel Xeon), summing to 2.7 min.", "PBEsol+U search for the lowest filling of the orbitals, 2 runs (16 atoms, 5 k-points, spin-polarised, light settings): 15 s to 1.7 min each on 4 vCPUs (Intel Xeon).", "PBEsol+U relaxation (16 atoms, 20 k-points, spin-polarised, 5 steps): 81 s on 4 vCPUs (Intel Xeon).", "PBEsol+U single point with band energies, 2 runs (16 atoms, 80 k-points, spin-polarised): 16 s (bands at 24 k-points) and 50 s (bands at 64 k-points) on 16 vCPUs.", "PBEsol+U DFPT permittivity and Born charges with their ground state (16 atoms, 81 k-points, 160-point k-mesh for the field's response in a reduced basis, spin-polarised): 39 min on 16 vCPUs (Intel Xeon).", "phonopy, phonon spectrum and thermal properties from given force constants (16 atoms): 9 s on 4 vCPUs (Intel Xeon).", "phonopy, phonon density of states from given force constants (16 atoms): 4 s on 4 vCPUs (Intel Xeon).", "Together these used 98 vCPU-hours."]}}